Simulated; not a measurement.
{"formula": "ScOs2", "space_group": "P6_3/mmc", "property": "relaxed structure and ground state", "method": {"name": "BLYP", "program": "dft", "in_general": "The crystal is relaxed with density functional theory in a plane-wave PAW code, using BLYP, a GGA functional, with spin. DFT starts from a learned potential's guess (PET-MAD or PET-OMat) where that lies near the starting structure, and from the starting structure too where the guess goes far. A few collinear magnetic orders are tried wherever a moment survives, and the relaxation keeps the starting symmetry unless such an order lowers it. All this is at 0 K, for perfectly ordered crystals, without zero-point energy, spin–orbit coupling, a Hubbard U or long-range dispersion forces."}, "structure": {"cell": {"a": 5.279, "c": 8.645}, "sites": [["Sc", "4f", "1/3", "2/3", 0.0677], ["Os", "2a", 0, 0, 0], ["Os", "6h", 0.8261, 0.6522, 0.25]], "relaxed_in": "BLYP", "starting_structure": "a calculated one from the Materials Project", "before_relaxation": {"space_group": "P6_3/mmc", "cell": {"a": 5.177, "c": 8.597}, "sites": [["Sc", "4f", "1/3", "2/3", 0.067], ["Os", "2a", 0, 0, 0], ["Os", "6h", 0.8272, 0.6544, 0.25]]}}, "values": {"volume_Å3_per_atom": 17.39, "density_g_per_cm3": 13.54, "formation_energy_eV_per_atom": -0.503, "band_gap_eV": 0.0, "magnetic_order": "none"}, "notes_on_the_results": {"notes": ["Relaxed ScOs₂: space group P6_3/mmc, 12 atoms in the primitive cell, 17.39 Å³ per atom, 13.54 g/cm³", "Neighbours: Sc has 12 Os (6 at 3.07, 3 at 3.10 and 3 at 3.11 Å) and 4 Sc (1 at 3.15 and 3 at 3.26 Å). Os1 has 6 Os at 2.68 Å and 6 Sc at 3.10 Å [icosahedron]. Os2 has 6 Os (2 at 2.52, 2 at 2.68 and 2 at 2.75 Å) and 6 Sc (4 at 3.07 and 2 at 3.11 Å) [icosahedron].", "Formation energy: −0.503 eV per atom, from hcp Sc (space group P6_3/mmc) and hcp Os (space group P6_3/mmc).", "Magnetism: no moments. No lower state came from starting with parallel or opposed spins.", "Band gap (BLYP): none, so it is a metal. The density of states at the Fermi level, averaged over about 0.1 eV, is 1.00 per eV per atom."]}, "run_times": {"this_calculation": ["BLYP single point, 17 runs (12 atoms): from 6 s (75 k-points, spin-polarised) to 32 s (196 k-points, spin-polarised, light settings) on 4 vCPUs (AMD EPYC), summing to 3.5 min.", "BLYP single point, 2 runs (24 atoms, 96 k-points, spin-polarised, light settings): 15 s each on 16 vCPUs (AMD EPYC).", "BLYP relaxation (12 atoms, 245 k-points, 6 steps): 11 s on 4 vCPUs (AMD EPYC).", "BLYP single point with band energies (12 atoms, 320 k-points, bands at 112 k-points): 19 s on 4 vCPUs (AMD EPYC).", "Together these used 24 vCPU-minutes."]}}